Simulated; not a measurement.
{"formula": "CsRbVS3", "space_group": "C2/m", "property": "phonon spectrum", "method": {"name": "harmonic phonons by finite displacements in r²SCAN+rVV10", "program": "The DFT code for the forces and phonopy 4.13 for the interpolation, with our own scripts for the force constants and sums", "known_error": "In our tests of r²SCAN on insulators without moments, the highest optical frequency at Γ, without any longitudinal shift, was typically 1.3% from the measured one (91 crystals) and the entropy at 298 K 1.2% (62), with nine in ten within about 6 and 4%, but one soft polar mode was 30% too low."}, "notes": ["The force constants are from frozen waves at 6 distinct wavevectors, on a superlattice that is at least 14 Å across.", "The LO–TO splitting is from Born charges and ε∞ found by perturbation theory with r²SCAN.", "The optical frequencies at Γ are without the shift of the longitudinal modes.", "The sums over the modes are given whether or not the crystal survives to each temperature, and leave out anharmonicity and thermal expansion.", "An instability between the calculated wavevectors could be missed, as could a weak one to a uniform strain.", "The Debye temperature is that of a Debye spectrum with the same mean frequency, and can lie far from the usual one, which rests on the sound waves.", "The dispersion's lines are in the reciprocal axes of the conventional cell, and run from Γ up to the wave that doubles the primitive cell. A point with * is interpolated, which is least sure for the lowest branches, and can make a real mode imaginary. At ζ = 0 the longitudinal modes have their shift for that direction.", "Wavevectors q are in the reciprocal axes of the conventional cell."], "caution": "The crystal's structure or ground state is in some doubt; see the notes after the results.", "structure": {"cell": {"a": 13.49, "b": 7.053, "c": 9.813, "beta": 127.01}, "sites": [["Cs", "4i", 0.2077, 0, 0.8191], ["Rb", "4i", 0.4192, 0, 0.6483], ["V", "4i", 0.108, 0, 0.1674], ["S", "4g", 0, 0.2478, 0], ["S", "4i", 0.1107, 0, 0.3877], ["S", "4i", 0.2926, 0, 0.236]], "relaxed_in": "r²SCAN+rVV10", "starting_structure": "a calculated one from the Open Quantum Materials Database"}, "values": {"has_imaginary_modes": false, "highest_frequency_cm-1": 517, "optical_frequencies_at_gamma_cm-1": [37, 52, 53, 55, 56, 62, 71, 75, 77, 82, 83, 87, 95, 110, 113, 125, 131, 148, 160, 170, 170, 185, 192, 197, 228, 330, 402, 404, 446, 472, 485, 488, 497], "highest_longitudinal_frequency_at_gamma_cm-1": 517, "frequencies_at_zone_boundary_cm-1": {"q = (1, 0, 1/2)": [21, 38, 39, 44, 50, 51, 54, 59, 59, 71, 72, 75, 79, 83, 89, 94, 108, 117, 124, 130, 148, 161, 170, 170, 185, 192, 196, 230, 330, 403, 404, 447, 472, 495, 498, 510], "q = (0, 0, 1/2)": [25, 33, 36, 39, 48, 52, 53, 56, 62, 70, 73, 82, 85, 85, 89, 94, 97, 116, 124, 133, 150, 164, 170, 173, 183, 191, 197, 227, 330, 402, 404, 464, 472, 488, 489, 504], "q = (1, 0, 0)": [37, 37, 40, 43, 47, 49, 51, 56, 57, 68, 70, 78, 83, 85, 91, 92, 103, 114, 125, 133, 150, 159, 170, 172, 183, 192, 197, 228, 330, 402, 404, 452, 472, 491, 497, 509], "q = (1/2, 1/2, 0)": [38, 42, 46, 49, 51, 56, 61, 64, 64, 65, 70, 80, 83, 87, 93, 95, 101, 118, 127, 130, 158, 160, 170, 175, 190, 191, 196, 225, 329, 397, 404, 451, 480, 483, 489, 498], "q = (1/2, 1/2, 1/2)": [38, 44, 47, 50, 52, 58, 60, 65, 66, 68, 75, 75, 79, 86, 92, 93, 105, 112, 127, 133, 158, 160, 170, 175, 190, 190, 195, 225, 329, 397, 404, 448, 479, 485, 495, 497]}, "dispersion_cm-1": {"(ζ, 0, 0)": {"ζ = 0": [0, 0, 0, 37, 53, 53, 55, 56, 63, 73, 75, 77, 83, 86, 87, 95, 113, 118, 125, 137, 148, 160, 170, 171, 185, 192, 197, 228, 330, 402, 404, 463, 472, 488, 495, 497], "ζ = 1/2*": [21, 28, 39, 42, 49, 50, 51, 55, 60, 71, 73, 73, 82, 86, 89, 94, 107, 118, 125, 131, 149, 163, 170, 171, 184, 191, 198, 228, 331, 403, 404, 457, 472, 489, 496, 504], "ζ = 1": [37, 37, 40, 43, 47, 49, 51, 56, 57, 68, 70, 78, 83, 85, 91, 92, 103, 114, 125, 133, 150, 159, 170, 172, 183, 192, 197, 228, 330, 402, 404, 452, 472, 491, 497, 509]}, "(0, ζ, 0)": {"ζ = 0": [0, 0, 0, 37, 53, 53, 55, 56, 62, 71, 75, 77, 82, 83, 95, 110, 113, 114, 126, 131, 150, 160, 170, 171, 185, 192, 197, 228, 330, 402, 404, 446, 478, 485, 488, 497], "ζ = 1/2*": [33, 36, 48, 49, 54, 56, 58, 64, 67, 72, 75, 76, 81, 81, 92, 99, 107, 114, 128, 131, 158, 160, 171, 174, 188, 191, 196, 225, 329, 397, 404, 447, 479, 486, 488, 498], "ζ = 1": [37, 37, 40, 43, 47, 49, 51, 56, 57, 68, 70, 78, 83, 85, 91, 92, 103, 114, 125, 133, 150, 159, 170, 172, 183, 192, 197, 228, 330, 402, 404, 452, 472, 491, 497, 509]}, "(0, 0, ζ)": {"ζ = 0": [0, 0, 0, 37, 53, 53, 55, 56, 64, 71, 75, 77, 82, 83, 87, 95, 113, 125, 125, 131, 148, 160, 170, 171, 185, 193, 198, 228, 330, 402, 404, 462, 472, 488, 495, 497], "ζ = 1/4*": [15, 20, 37, 38, 49, 53, 54, 55, 57, 72, 74, 75, 83, 85, 88, 94, 113, 115, 125, 132, 149, 163, 170, 171, 184, 192, 198, 228, 330, 402, 404, 463, 472, 488, 491, 502], "ζ = 1/2": [25, 33, 36, 39, 48, 52, 53, 56, 62, 70, 73, 82, 85, 85, 89, 94, 97, 116, 124, 133, 150, 164, 170, 173, 183, 191, 197, 227, 330, 402, 404, 464, 472, 488, 489, 504]}}, "density_of_states": {"bin_width_cm-1": 40, "percent_of_modes": [5, 29, 16, 9, 16, 3, 0, 0, 3, 2, 4, 6, 8]}, "mean_frequency_cm-1": 180, "mean_frequency_by_element_cm-1": {"Cs": 56, "Rb": 74, "V": 301, "S": 216}, "debye_temperature_of_the_mean_frequency_K": 346, "widest_gap_cm-1": 99, "branch_groups": [{"branches": 20, "range_cm-1": [0, 139], "kinetic_energy_percent": {"S": 33, "Cs": 30, "Rb": 29}}, {"branches": 4, "range_cm-1": [147, 175], "kinetic_energy_percent": {"S": 84, "V": 13}}, {"branches": 3, "range_cm-1": [183, 198], "kinetic_energy_percent": {"S": 85, "V": 14}}, {"branches": 1, "range_cm-1": [225, 230], "kinetic_energy_percent": {"S": 70, "V": 30}}, {"branches": 1, "range_cm-1": [329, 331], "kinetic_energy_percent": {"S": 87, "V": 13}}, {"branches": 2, "range_cm-1": [397, 404], "kinetic_energy_percent": {"S": 70, "V": 30}}, {"branches": 5, "range_cm-1": [446, 517], "kinetic_energy_percent": {"S": 52, "V": 48}}], "zero_point_energy_meV_per_atom": 33.5, "vibrational_free_energy_meV_per_atom": {"50 K": 32, "100 K": 26, "200 K": 2, "298 K": -33, "600 K": -180, "1000 K": -435}, "vibrational_entropy_J_per_K_mol_atoms": {"50 K": 7.2, "100 K": 16.4, "200 K": 29.3, "298 K": 38.0, "600 K": 54.6, "1000 K": 67.1}, "isochoric_heat_capacity_J_per_K_mol_atoms": {"50 K": 10.4, "100 K": 16.2, "200 K": 20.8, "298 K": 22.7, "600 K": 24.3, "1000 K": 24.7}, "isochoric_specific_heat_at_298_K_J_per_g_K": 0.373, "mean_on_site_force_constant_N_per_m": {"Cs": 29, "Rb": 31, "V": 364, "S": 126}, "rms_displacement_along_one_axis_at_298_K_Å": {"Cs": 0.156, "Rb": 0.153, "V": 0.117, "S": 0.149}, "rms_displacement_along_one_axis_at_0_K_Å": {"Cs": 0.05, "Rb": 0.055, "V": 0.046, "S": 0.063}, "rms_displacement_by_axis_at_298_K_Å": {"Cs": {"a": 0.156, "b": 0.157, "c": 0.159}, "Rb": {"a": 0.15, "b": 0.17, "c": 0.149}, "V": {"a": 0.122, "b": 0.12, "c": 0.119}, "S": {"a": 0.15, "b": 0.16, "c": 0.147}}}, "ground_state": {"method": "r²SCAN+rVV10", "program": "dft", "energy_above_hull_meV_per_atom": 0, "magnetic_order": "none"}, "notes_on_the_results": {"notes": ["The zone's boundary is listed only where a wave doubles the cell. The softest mode there has 31% of its kinetic energy on S, 27% on Cs, 26% on Rb and 17% on V, and moves the atoms mostly along b.", "The remaining notes are on the crystal's structure and ground state.", "The crystal's relaxation began in space group P-1 with 12 atoms in the primitive cell, and ended within 0.03 Å of the higher symmetry of space group C2/m.", "At its size, the gap in r²SCAN+rVV10 is typically 20 to 40% too narrow, by our tests, and can be under half the real one."]}, "run_times": {"this_property": ["r²SCAN+rVV10 single point, 97 runs: from 13 s (12 atoms, 192 k-points) to 2.1 min (24 atoms, 96 k-points) on 16 vCPUs, summing to 83 min.", "r²SCAN DFPT permittivity and Born charges with their ground state (12 atoms, 80 k-points, further k-points of its own for the field's response): 15 s on 16 vCPUs (AMD EPYC).", "phonopy, phonon spectrum and thermal properties from given force constants (12 atoms): 4 s on 4 vCPUs (AMD EPYC).", "phonopy, phonon density of states from given force constants (12 atoms): 2 s on 4 vCPUs (AMD EPYC).", "phonopy, phonon dispersion from given force constants (12 atoms): 1 s on 4 vCPUs (AMD EPYC).", "Together these used 22 vCPU-hours."]}}